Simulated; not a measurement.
{"formula": "Zr2ON2", "space_group": "P1", "property": "elastic stiffness", "method": {"name": "r²SCAN, from the stresses under strains of about 1% with the atoms relaxed, at 0 K", "program": "dft", "known_error": "In our tests of r²SCAN on semiconductors and insulators without moments, the bulk modulus was typically 6% from the measured one (167 crystals), and the shear modulus 4%, mostly too high (57)."}, "notes": ["The constants are the independent ones, in Voigt's notation, with x along a and y in the plane of a and b.", "The first three moduli are a polycrystal's, as Hill's means of Reuss's and Voigt's bounds, and they give the sound speeds and the Debye temperature. The hydrostatic bulk modulus is a single crystal's, in the limit of zero pressure. The minimum conductivity is Cahill's estimate of what vibrations alone would carry in the same solid fully disordered, at high temperature, and isn't the crystal's.", "An elastically stable crystal can still have unstable vibrations.", "The remaining notes are on the crystal's structure and ground state.", "The gap in r²SCAN is typically 20 to 30% too narrow, by our tests."], "values": {"bulk_modulus_GPa": 212, "shear_modulus_GPa": 98.9, "young_modulus_GPa": 257, "poisson_ratio": 0.3, "elastically_stable": true, "elastic_constants_GPa": {"C11": 352, "C12": 145, "C13": 141, "C22": 344, "C23": 146, "C33": 344, "C44": 101, "C55": 96.2, "C66": 95.2, "C14": -0.1, "C15": -0.4, "C16": -1.8, "C24": 0.6, "C25": 0.0, "C26": -6.2, "C34": -0.5, "C35": 1.0, "C36": 6.2, "C45": 7.4, "C46": -0.2, "C56": 0.3}, "density_g_per_cm3": 5.76, "hydrostatic_bulk_modulus_GPa": 212, "bulk_modulus_bounds_GPa": [212, 212], "shear_modulus_bounds_GPa": [98.6, 99.1], "universal_anisotropy_index": 0.03, "bulk_over_shear_modulus": 2.14, "young_moduli_along_x_y_z_GPa": [268, 257, 260], "linear_compressibilities_along_x_y_z_per_TPa": [1.55, 1.57, 1.6], "longitudinal_sound_speed_km_per_s": 7.72, "transverse_sound_speed_km_per_s": 4.14, "mean_sound_speed_km_per_s": 4.63, "debye_temperature_K": 585, "minimum_lattice_thermal_conductivity_W_per_m_K": 1.6}, "structure": {"cell": {"a": 8.784, "b": 8.788, "c": 8.79, "alpha": 109.63, "beta": 109.41, "gamma": 109.35}, "sites": [["Zr", "1a", 0, 0, 0], ["Zr", "1a", 0.0012, 0.4944, 0.5106], ["Zr", "1a", 0.0302, 0.2719, 0.8198], ["Zr", "1a", 0.21, 0.2385, 0.5383], ["Zr", "1a", 0.2387, 0.0142, 0.7858], ["Zr", "1a", 0.2442, 0.5279, 0.2992], ["Zr", "1a", 0.2882, 0.8159, 0.0389], ["Zr", "1a", 0.4627, 0.7696, 0.749], ["Zr", "1a", 0.4892, 0.0564, 0.5672], ["Zr", "1a", 0.5119, 0.5708, 0.0764], ["Zr", "1a", 0.529, 0.2729, 0.3287], ["Zr", "1a", 0.7157, 0.7443, 0.5426], ["Zr", "1a", 0.7391, 0.5291, 0.7797], ["Zr", "1a", 0.7413, 0.0186, 0.2923], ["Zr", "1a", 0.7876, 0.3154, 0.0439], ["Zr", "1a", 0.9616, 0.7697, 0.2564], ["O", "1a", 0.0242, 0.7512, 0.0315], ["O", "1a", 0.2342, 0.5567, 0.0456], ["O", "1a", 0.2908, 0.3005, 0.824], ["O", "1a", 0.4725, 0.4809, 0.2714], ["O", "1a", 0.5227, 0.0641, 0.8366], ["O", "1a", 0.7342, 0.2477, 0.2363], ["O", "1a", 0.7813, 0.2852, 0.7797], ["O", "1a", 0.9894, 0.0372, 0.2551], ["N", "1a", 0.0071, 0.2542, 0.0601], ["N", "1a", 0.0186, 0.5684, 0.2999], ["N", "1a", 0.2052, 0.7559, 0.7557], ["N", "1a", 0.2159, 0.9833, 0.5178], ["N", "1a", 0.2618, 0.49, 0.5256], ["N", "1a", 0.2816, 0.0721, 0.0606], ["N", "1a", 0.4769, 0.3012, 0.5524], ["N", "1a", 0.4851, 0.7976, 0.5154], ["N", "1a", 0.5129, 0.0191, 0.324], ["N", "1a", 0.5205, 0.7866, 0.0185], ["N", "1a", 0.7003, 0.5104, 0.012], ["N", "1a", 0.72, 0.7672, 0.8053], ["N", "1a", 0.7611, 0.7989, 0.3323], ["N", "1a", 0.7878, 0.5335, 0.556], ["N", "1a", 0.974, 0.2637, 0.5613], ["N", "1a", 0.9777, 0.9957, 0.742]], "relaxed_in": "r²SCAN", "starting_structure": "a calculated one from the Materials Project"}, "ground_state": {"method": "r²SCAN", "program": "dft", "energy_above_hull_meV_per_atom": 0, "magnetic_order": "none"}, "run_times": {"this_property": ["r²SCAN relaxation in a fixed cell for the elastic constants, 13 runs (40 atoms, 48 k-points): from 50 s (3 steps) to 94 s (5 steps) on 16 vCPUs, summing to 16 min."]}}